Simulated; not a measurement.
{"formula": "LaCoAl", "space_group": "C2/m", "property": "orbital make-up of the electronic states", "method": {"name": "r²SCAN, with Löwdin's projections of the states", "program": "our DFT code", "known_error": "In our tests on 61 crystals, our DFT code and VASP agreed within 0.05 eV on a centre and 1 point on a share nine times in ten, but another choice of orbitals often changes a share by 10 to 60% of itself, and typically moves a centre by 0.1 eV, or by 0.3 for an early metal's d and 0.7 for a metal's p."}, "notes": ["Our DFT code projects the states on free atoms' orbitals, made orthogonal by Löwdin's method, and our own script averages over energy, so counts and shares are approximate.", "A shell's centre is the mean energy of the middle 80% of its filled states, over all its element's atoms, and its marks are the means around their 10% and 90% points. Its count includes its share of the bonds, so a formally empty shell has one too.", "Energies are from the Fermi level, and states are counted down to −12 eV, or −17 for La 5d and Al 3p. A shell may have gaps between its marks, so its centre is a mean and needn't be a level. Weight in a distant band can pull a mark far out, and the centre too.", "Densities of states are of both spins, and are converged to about 5%, except beside narrow peaks and in dips. Those at the Fermi level are averaged over about 0.1 eV, so beside a steep edge they take in its tail.", "The rest of the states lies in shells that aren't named, such as most elements' outer s, or in no orbital, as between the atoms. Most metals' empty p shells aren't projected on, so their neighbours' counts and shares take in part of that weight.", "The d shell of La is wide enough to take in part of the neighbours' states, so its weight in the filled states and at the Fermi level can be too high.", "The f shell of La is empty in the free atom, so its count is mixed in from other states, and its weight in the filled states and at the Fermi level depends much on the projection.", "The remaining notes are on the crystal's structure and ground state.", "r²SCAN puts the magnetic metals Cr, Fe and Co too low in energy beside many of their compounds, so one that has been made can seem unstable, most of all where that element is among its competing phases."], "structure": {"cell": {"a": 11.428, "b": 4.489, "c": 4.924, "beta": 106.82}, "sites": [["La", "4i", 0.1284, 0, 0.3329], ["Co", "4i", 0.1903, 0, 0.8724], ["Al", "4i", 0.4045, 0, 0.1648]], "relaxed_in": "r²SCAN", "starting_structure": "a calculated one from the Alexandria database"}, "values": {"filled_shells": {"La 5d": {"electrons_per_atom": 2.4, "centre_eV": -2.24, "lower_mark_eV": -5.2, "upper_mark_eV": -0.6}, "La 4f": {"electrons_per_atom": 0.3, "centre_eV": -1.27, "lower_mark_eV": -2.8, "upper_mark_eV": -0.3}, "Co 3d": {"electrons_per_atom": 8.0, "centre_eV": -1.55, "lower_mark_eV": -2.6, "upper_mark_eV": -0.6}, "Al 3p": {"electrons_per_atom": 2.2, "centre_eV": -2.13, "lower_mark_eV": -6.1, "upper_mark_eV": -0.4}}, "states_at_the_fermi_level_per_eV_per_atom": 0.64, "mean_states_per_eV_per_atom_in_ranges_from_the_fermi_level": {"−1.5 to 0 eV": 1.28, "−0.3 to 0 eV": 0.7, "0 to 0.3 eV": 0.59, "0 to 1.5 eV": 0.6}, "shares_at_the_fermi_level_percent": {"Co 3d": 42, "Al 3p": 26, "La 5d": 18, "La 4f": 5, "the rest": 10}, "states_at_the_fermi_level_per_eV_per_atom_of_its_element": {"La 5d": 0.35, "La 4f": 0.087, "Co 3d": 0.8, "Al 3p": 0.5}}, "ground_state": {"method": "r²SCAN", "program": "our DFT code", "energy_above_hull_meV_per_atom": 52, "magnetic_order": "none"}, "notes_on_the_results": {"notes": ["Within 1.5 eV of the Fermi level the density of states, per eV and atom and averaged over about 0.1 eV, is highest (2.08) at the lower end of that range. Within 1.5 eV of the Fermi level it is lowest (0.31) at +0.65 eV."]}, "run_times": {"this_property": ["Our DFT code, r²SCAN single point with density of states (6 atoms, 648 k-points, 3,584-point k-mesh for the density of states): 29 s on 16 vCPUs (AMD EPYC)."]}}